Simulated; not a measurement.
{"formula": "Rb3Pb2NiF9", "space_group": "P-3m1", "property": "band gap", "method": {"name": "HSE06, without phonons or spin–orbit coupling, but for the values that name the coupling", "program": "dft", "known_error": "In our tests on 44 magnetic insulators of 3d metals, HSE06 missed the measured gap, mostly an edge of absorption, by 0.7 eV on average, and was usually too wide."}, "notes": ["Whether the gap is direct is judged in the zone of the magnetic cell, which is twice as large as the crystal's primitive cell and folds its bands.", "Excitations within a partly filled d shell can absorb light far below this gap.", "That is with the moments along c, and is only an estimate, since a magnet's band edges may be other states in the two methods.", "The remaining notes are on the crystal's structure and ground state.", "r²SCAN+U can choose the wrong magnetic order, or give one to a crystal that really has none."], "caution": "The crystal's structure or ground state is in some doubt; see the notes after the results.", "values": {"band_gap_eV": 5.12, "gap_type": "indirect", "least_direct_gap_eV": 5.34, "band_gap_with_spin_orbit_eV": 4.4, "sizes_of_the_largest_moments_within_atomic_spheres_μB": {"Ni": 1.75}}, "structure": {"cell": {"a": 6.408, "c": 7.836}, "sites": [["Rb", "1a", 0, 0, 0], ["Rb", "2d", "1/3", "2/3", 0.3377], ["Pb", "2d", "1/3", "2/3", 0.8101], ["Ni", "1b", 0, 0, 0.5], ["F", "3e", 0.5, 0, 0], ["F", "6i", 0.1478, 0.8522, 0.6488]], "relaxed_in": "r²SCAN+U (U = 2.4 eV on Ni)", "starting_structure": "a calculated one from the Alexandria database"}, "ground_state": {"method": "r²SCAN+U", "program": "dft", "energy_above_hull_meV_per_atom": 42, "band_gap_eV": 4.25, "band_gap_with_spin_orbit_eV": 3.53, "magnetic_order": "antiferromagnetic"}, "notes_on_the_results": {"notes": ["The gap with spin–orbit coupling is HSE06's, less the 0.72 eV that the coupling takes from the gap in r²SCAN+U on this structure.", "The remaining notes are on the crystal's structure and ground state.", "The ground state's band edges weren't searched for again with spin–orbit coupling, so its gap with that may be too wide."]}, "run_times": {"this_property": ["HSE06 single point with band energies (30 atoms, 12 k-points, bands at 6 k-points, spin-polarised): 1.9 min on 16 vCPUs (Intel Xeon)."]}}